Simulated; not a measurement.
{"formula": "Cs2ScSe3", "space_group": "Cmcm", "property": "band gap", "method": {"name": "HSE06, without phonons or spin–orbit coupling", "program": "dft", "known_error": "In our tests HSE06 closed several narrow gaps, of up to 0.3 eV, and an optical one of 0.75 eV. A zero can also be false where the real crystal has a lower symmetry."}, "notes": ["The calculation keeps the crystal's symmetry, so it could miss a gap that needs orbitals or charges to order, or atoms to pair."], "values": {"band_gap_eV": 0.0}, "structure": {"cell": {"a": 13.703, "b": 10.063, "c": 6.156}, "sites": [["Cs", "8g", 0.148, 0.1574, 0.25], ["Sc", "4c", 0, 0.6012, 0.25], ["Se", "4c", 0, 0.8473, 0.25], ["Se", "8e", 0.3596, 0, 0]], "relaxed_in": "r²SCAN+rVV10", "starting_structure": "a calculated one from the Alexandria database"}, "ground_state": {"method": "r²SCAN+rVV10", "program": "dft", "energy_above_hull_meV_per_atom": 58, "band_gap_eV": 0.0, "magnetic_order": "none"}, "run_times": {"this_property": ["HSE06 single point with band energies (12 atoms, 54 k-points, bands at 6 k-points): 94 s on 32 vCPUs (AMD EPYC)."]}}